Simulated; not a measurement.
{"fragment": "CH3CH(CH2)OH", "formula": "C3H7O", "face": "Rh(111)", "about": "Part of a network of reactions for the thermal atomic layer deposition of Rh on itself. The slab was cut from the crystal at rev-vdW-DF2's lattice (a = 3.811 Å), and is 6.6 Å thick, with its lowest 50% of atoms held. In rev-vdW-DF2's tests of this slab with Cl, CO and an adatom, a finer k-mesh than the energies' moved an energy of adsorption by up to 0.01 eV (0.6%), a wider cell (where the site was the same) by 0.04 eV (2.1%), and more held layers by 0.06 eV (3.0%), where the percentages are of those energies' mean size. The clean slab has no moment in rev-vdW-DF2, but r²SCAN+rVV10 has a magnetic state that is 3 meV an atom lower, which isn't used.", "method": "Plane-wave PAW DFT. rev-vdW-DF2 made the structures and vibrations, from starts that learned potentials proposed, and r²SCAN+rVV10, optB88-vdW and RPBE are single points on those structures. optB88-vdW is close kin to rev-vdW-DF2, so their agreement shows little, and RPBE has no dispersion, so it binds large fragments too weakly. A star marks what is adsorbed. Each fragment is alone in its cell on a clean face, where a film that grows is crowded and rough. Energies are electronic, with no zero-point energy unless they say so. The slab is Rh64, with its lowest 32 atoms held, in a cell of 1.01 nm² by 25 Å, with a dipole correction. Its k-mesh is 2×2 shifted for structures and 3×3 shifted for energies, which are extrapolated from a Gaussian smearing of 0.2 eV. Each energy had a search for lower electronic states. rev-vdW-DF2's also tested for a magnet, and the other methods have spin only where it found one. Free molecules and solids were relaxed in rev-vdW-DF2 too, in cells and meshes of their own, and each method has one cutoff for them and the slab. Atoms count as bonded within 1.22 times the sum of their covalent radii plus 0.1 Å, and hollows of different stacking aren't told apart. Wavenumbers are with the slab held still, so by the reduced mass the stretch of a bond to one of its atoms is too low, by up to about half where that atom is much the lighter.", "search": "The learned potential PET-MAD relaxed 112 starts, which were made by docking it at random sites. It then tried 64 changes to the lowest. Another learned potential relaxed 144 more starts. DFT relaxed 3 of the proposed structures.", "known_errors": ["Against 9 binding energies of H, O and small molecules on Ru, Rh and Ir, derived from measurements, the mean absolute error was 0.33 eV (29% of the mean size) in rev-vdW-DF2, 0.49 (43%) in r²SCAN+rVV10, 0.33 (29%) in optB88-vdW and 0.29 (25%) in RPBE. In rev-vdW-DF2, all of them were too strong. RPBE's error is mostly that of NH₃ and two alkanes, which it binds too weakly or not at all. In rev-vdW-DF2, 7 differences between them of over 0.2 eV (0.61 on average) were 25% off, and 100% had the right sign. So rev-vdW-DF2 missed our pass mark (0.2 eV and 25%, with differences under 50% off and 85% right in sign). Trends between faces are barely tested. No measured case had a halogen, a precursor or a large ligand, or was on Mo or a compound.", "A random 75 early fragments were searched again, about three times as hard and from another seed. In rev-vdW-DF2 that found a state over 0.1 eV lower (3% of a mean formation energy) in 6 of them, by at most 0.8 eV. The larger ones among them had had about 50 to 65 starts on PET-MAD, where later ones have 112."], "first_starts_that_became_something_else_on_PET-MAD": {"CH3CHCH2* + OH*": 3, "CH3C(CH2)OH* + H*": 1}, "formation_energy_eV": {"reaction": "3 CH4(g) + H2O(g) → CH3CH(CH2)OH* + 3.5 H2(g)", "rev-vdW-DF2": 1.83, "r²SCAN+rVV10": 1.88, "optB88-vdW": 1.77, "RPBE": 3.29, "range": "1.52 eV, 69% of their mean size (0.11 eV without RPBE)", "signs": "agree"}, "in_rev-vdW-DF2": {"bonded": "C to 1 Rh; O to 1 Rh", "bonds_to_the_slab_Å": {"C1–Rh(s)": [2.1], "O10–Rh(s)": [2.2]}, "own_bonds_Å": {"C1–C4": 1.51, "C4–C6": 1.52, "C4–O10": 1.47}, "bader_charge_e": -0.08, "bader_charges_e": {"C1": -0.13, "C4": 0.42, "C6": 0.02, "O10": -1.01}, "work_function_eV": {"clean": 5.43, "with_it": 4.54}, "d_band_centre_of_the_bonded_atoms_when_clean_eV": -1.77, "largest_move_of_a_slab_atom_Å": 0.11, "wavenumbers_cm-1": "42 88 94 137 199 241 258 396 474 522 560 653 784 895 938 996 1042 1085 1110 1231 1281 1325 1352 1379 1435 1437 2877 2901 2939 2963 3009 3026 3531", "poses_and_their_eV_above_it_on_the_structures_mesh": [["C to 1 Rh; O to 1 Rh", 0.0], ["C to 1 Rh; O to 1 Rh", 0.04], ["C to 1 Rh; H to 1 Rh", 0.38]], "structure_Å": "C1 0.00 0.00 2.20; H2 0.05 -1.04 2.56; H3 -0.97 0.42 2.52; C4 1.14 0.79 2.81; H5 2.11 0.34 2.52; C6 1.05 0.92 4.32; H7 1.89 1.51 4.72; H8 1.08 -0.08 4.78; H9 0.10 1.39 4.62; O10 1.23 2.15 2.25; H11 0.39 2.62 2.44; Rh(s) -0.01 -0.10 0.11; Rh(s) 1.35 2.24 0.05"}, "run_times": ["a search for a fragment's poses with the learned potential PET-MAD (75 atoms): 522 s on 16 vCPUs (AMD EPYC).", "relaxations with a learned potential, and not DFT (75 atoms): 8 s on one shared H100.", "rev-vdW-DF2 relaxation of a slab, 4 runs (64 to 75 atoms): 27 to 113 s each on 16 vCPUs (AMD EPYC).", "rev-vdW-DF2 single point on a slab, with a search for lower electronic states, 3 runs (64 to 75 atoms): 18 to 346 s each on 16 vCPUs (AMD EPYC).", "r²SCAN+rVV10 single point on a slab, with a search for lower electronic states, 2 runs (64 to 75 atoms): 101 to 184 s each on 16 vCPUs (AMD EPYC).", "optB88-vdW single point on a slab, with a search for lower electronic states, 2 runs (64 to 75 atoms): 40 to 79 s each on 16 vCPUs (AMD EPYC).", "RPBE single point on a slab, with a search for lower electronic states, 2 runs (64 to 75 atoms): 29 to 62 s each on 16 vCPUs (AMD EPYC).", "rev-vdW-DF2 force constants of an adsorbate by finite differences in the DFT code, 2 runs (75 atoms): 573 to 661 s each on 16 vCPUs (AMD EPYC)."]}